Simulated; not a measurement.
{"formula": "C9H7AgN2", "space_group": "P2_1", "property": "point defect", "of": {"defect": "P on N's site", "site": ["N", "2a", 0.0454, 0.4695, 0.4689]}, "method": {"name": "r²SCAN+rVV10 supercell at one k-point, searched from several starting structures in PBEsol, corrected for its size, and set against HSE06's band edges", "program": "VASP 6.6.1, with our DFT code for the band edges and the permittivity, and pydefect 0.10.1 for the correction"}, "notes": ["Charges from +2 to −2 were calculated, in a supercell of 152 atoms whose images lie 11.8 Å apart. There, at one mean-value k-point, away from Γ, VASP relaxed 19 defect structures with PBEsol, and then, with r²SCAN+rVV10, the best at each charge that the defect held. A relaxation stops, often at its first step in the second functional, once it is predicted to gain under 4 meV more in the first or 8 meV in the second, and that gain is counted. One that runs out of steps may have up to 50 meV left. The size correction (after Kumagai and Oba) uses a static permittivity of 3.1 to 3.8 by axis. Of three sites it is on the one that is lowest at a charge of 0, by 0.03 and 0.04 eV in PBEsol. Its other charges were started only there, and on another site its levels may differ. Of the four sites that N has, only three were calculated.", "An electron that might trap itself beside it wasn't sought. Only the nearest neighbours are listed, so longer bonds may be left out.", "The remaining notes are on the crystal's structure and ground state.", "The gap in r²SCAN+rVV10 is typically 20 to 30% too narrow, by our tests."], "caution": "Some of these results are doubtful; see the notes after them.", "structure": {"cell": {"a": 9.782, "b": 6.649, "c": 12.36, "beta": 102.23}, "sites": [["Ag", "2a", 0.0096, -0.0092, 0.3781], ["Ag", "2a", 0.0511, 0.0185, 0.8836], ["C", "2a", 0.013, 0.0152, 0.1258], ["C", "2a", 0.0429, 0.0083, 0.6285], ["C", "2a", 0.1378, 0.543, 0.9105], ["C", "2a", 0.1615, 0.4717, 0.3329], ["C", "2a", 0.1748, 0.4457, 0.445], ["C", "2a", 0.1925, 0.0442, 0.6396], ["C", "2a", 0.2141, 0.6477, 0.8444], ["C", "2a", 0.2097, 0.4721, 0.0135], ["C", "2a", 0.2205, 0.9902, 0.2301], ["C", "2a", 0.2327, 0.9841, 0.1214], ["C", "2a", 0.2621, 0.1852, 0.7159], ["C", "2a", 0.2685, 0.942, 0.5725], ["C", "2a", 0.3563, 0.6834, 0.8811], ["C", "2a", 0.3511, 0.5107, 0.0507], ["C", "2a", 0.4024, 0.2287, 0.7219], ["C", "2a", 0.409, 0.9852, 0.5789], ["C", "2a", 0.4255, 0.6172, 0.9852], ["C", "2a", 0.476, 0.1305, 0.6526], ["N", "2a", 0.0244, 0.5118, 0.2871], ["N", "2a", 0.0454, 0.4695, 0.4689], ["N", "2a", 0.082, 0.01, 0.2323], ["N", "2a", 0.1019, 0.0004, 0.056], ["H", "2a", 0.1612, 0.7026, 0.7637], ["H", "2a", 0.155, 0.3825, 0.0642], ["H", "2a", 0.2049, 0.2647, 0.7689], ["H", "2a", 0.2177, 0.8254, 0.5166], ["H", "2a", 0.2384, 0.4582, 0.2825], ["H", "2a", 0.2657, 0.4117, 0.5086], ["H", "2a", 0.3, 0.9835, 0.3053], ["H", "2a", 0.3243, 0.9696, 0.0865], ["H", "2a", 0.4117, 0.7657, 0.8279], ["H", "2a", 0.4036, 0.4568, 0.1315], ["H", "2a", 0.4538, 0.3408, 0.7803], ["H", "2a", 0.4148, 0.6656, 0.343], ["H", "2a", 0.4667, 0.904, 0.5267], ["H", "2a", 0.4642, 0.1489, -0.0152]], "relaxed_in": "r²SCAN+rVV10", "starting_structure": "a measured one from the Crystallography Open Database"}, "values": {"stable_charges": null, "transition_levels": null, "formation_energy_with_fermi_level_at_valence_band_top_eV": null, "formation_energy_with_fermi_level_in_mid_gap_eV": null}, "ground_state": {"method": "r²SCAN+rVV10", "program": "our DFT code", "energy_above_hull_meV_per_atom": 214, "magnetic_order": "none"}, "notes_on_the_results": {"notes": ["The band edges are HSE06's, by our DFT code, 3.8 eV apart. Aligned by the mean electrostatic potential, HSE06's valence-band top lies 0.34 eV below r²SCAN+rVV10's, and its conduction-band bottom 0.35 eV above r²SCAN+rVV10's, whose gap is 3.09 eV with the supercell's settings. Unless it is said below, a deep level stays put while those edges move, so its depth changes by that edge's shift.", "The defect's levels aren't settled, since at a charge of +2 a run didn't finish or didn't settle.", "The study goes on without counting those runs of the defect, so none of the numbers below is settled. As the Fermi level rises through the gap, the defect's charge goes from +1 to 0, then −1. (+1/0) lies 0.11 eV above the valence-band top and 3.66 eV below the conduction-band bottom. (0/−1) lies 3.52 eV above the valence-band top and 0.25 eV below the conduction-band bottom.", "At a charge of 0, it has 2 C at 1.73 Å, where N had 2 C at 1.36 Å, and lies 0.4 Å off the site, and 2 H atoms have moved 0.8 to 1.1 Å off their sites. At a charge of −1, with one unpaired electron and 56% of the atoms' spin on five C and one N, it has 2 C at 1.77 Å, where N had 2 C at 1.36 Å, and lies 0.6 Å off the site, and 2 H atoms have moved 1.2 to 1.3 Å off their sites. At a charge of +1, with one unpaired electron and 47% of the atoms' spin on one Ag, one P and two C, it has 2 C at 1.73 to 1.79 Å, where N had 2 C at 1.36 Å, and lies 0.6 Å off the site, and one H atom has moved 1.2 Å off its site.", "Formation energy, not settled: 1.26 eV with the Fermi level in mid-gap (1.15 eV at the valence-band top and 1.01 eV at the conduction-band bottom), with chemical potentials, counted from the elements at 0 K, of −0.89 eV for P and −0.49 eV for N, in equilibrium with elemental C, solid CH₄ from the Materials Project, solid NH₃ from the Materials Project and solid P₃N₉H₁₂ from the Materials Project. By these energies the crystal can't form from H₂ and N₂ at 1000 K and 1 bar (−0.71 eV for H and −1.03 eV for N), so, of the growths that its competing phases allow, the one that needs the least of those gases is taken, whether or not it is the best. These energies put the crystal 214 meV per atom above its competing phases of other formulas, so it is taken as level with them, which narrows the chemical potentials' range or fixes them.", "At a charge of −1 the defect can capture a hole from the valence-band top, which frees 3.52 eV. Its luminescence isn't settled, since its levels aren't, so these numbers are only for information. The atoms then move, by 5.5 amu^½ Å in mass-weighted distance, and give 0.29 eV to phonons, so the emission peaks at 3.23 eV. Of that relaxation, 0.04 eV is the correction for the cell's size, mostly for the ions' polarisation beyond it. The motion and its forces are only those within the cell. By the forces that set off that motion, the phonons' mean energy is 88 meV, and so the Huang–Rhys factor is 3.3. That makes the band 0.38 eV wide at half its height in the cold, and 0.39 eV at 300 K. The two states' parabolas cross 8.9 eV up, which is the classical barrier to capture without light. Any error in HSE06's gap passes into these energies.", "At a charge of +2 at least one starting structure didn't settle, or rearranged the whole cell, and is left out. (+1/0) lies inside r²SCAN+rVV10's own valence band, and is in the gap only if it really stays put while that edge moves to HSE06's.", "The remaining notes are on the crystal's structure and ground state.", "Its volume ends 9% smaller than in the measured structure from which it began. The calculation leaves out thermal and zero-point expansion."], "on_the_method": {"known_error": "This sort of defect wasn't checked systematically, but donors' levels deeper than 0.1 eV were 0.4 eV from measured ones on average, and anion vacancies' 0.6 eV; formation energies were 0.5 eV off for Schottky and Frenkel pairs, nearly all in halides, and a like calculation of neutral oxygen vacancies was 0.8 eV off."}}, "run_times": {"this_property": ["Our DFT code, r²SCAN single point, 2 runs (76 atoms): 14 s (18 k-points) and 25 s (48 k-points) on 16 vCPUs (AMD EPYC).", "Our DFT code, r²SCAN single point with band energies, 4 runs (76 atoms): from 16 s (30 k-points, bands at 4 k-points) to 39 s (18 k-points, bands at 38 k-points) on 16 vCPUs (AMD EPYC), summing to 1.9 min.", "Our DFT code, HSE06 single point with band energies (76 atoms, 8 k-points, bands at 2 k-points): 4.2 min on 32 vCPUs (AMD EPYC).", "Our DFT code, r²SCAN DFPT Γ-point phonons, permittivity and Born charges with their ground state (76 atoms, 18 k-points, further k-points of its own for the field's response): 7.0 min on 16 vCPUs (AMD EPYC).", "pydefect, finite-size charge corrections, 17 runs: 2 to 4 s each on 4 vCPUs (AMD EPYC), summing to 47 s.", "Its runs, timed or not, include those on the perfect crystal, and any on an element, but not those behind its hull of competing phases."]}}